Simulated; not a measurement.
{"formula": "InAlSb2", "space_group": "P-4m2", "property": "point defect", "of": {"defect": "Sb on Al's site"}, "method": {"name": "HSE06 supercell at one k-point, with the atoms held where r²SCAN+rVV10 left them after a search in PBEsol, and corrected for its size", "program": "VASP 6.6.1, with our DFT code for the band gap and the permittivities, and pydefect 0.10.1 for the correction", "known_error": "This sort of defect wasn't checked systematically, but donors' levels deeper than 0.1 eV were 0.3 eV from measured ones on average, and anion vacancies' 0.5 eV."}, "notes": ["Charges from +2 to −2 were calculated, in a supercell of 48 atoms whose images lie 11.8 Å apart. There, at one mean-value k-point, away from Γ, VASP relaxed 16 defect structures with PBEsol, and then, with r²SCAN+rVV10, the best at each charge that the defect held. A relaxation stops, often at its first step in the second functional, once it is predicted to gain under 4 meV more in the first or 8 meV in the second, and that gain is counted. One that runs out of steps may have up to 50 meV left. The size correction (after Kumagai and Oba) uses a static permittivity of 13.5 to 13.8 by axis.", "Only the nearest neighbours are listed, so longer bonds may be left out.", "The remaining notes are on the crystal's structure and ground state.", "Without spin–orbit coupling, a narrow gap in r²SCAN+rVV10 of a compound of Sb, Te, Hg or Tl can be too wide as well as too narrow.", "With spin–orbit coupling a gap in r²SCAN+rVV10 is usually too narrow, so it needn't be nearer the real one than the gap without."], "values": {"host_band_gap_eV": 1.26, "stable_charges": [2, 1, 0], "transition_levels": [{"charges": "+2/+1", "above_valence_band_eV": 0.34, "below_conduction_band_eV": 0.92}, {"charges": "+1/0", "above_valence_band_eV": 0.71, "below_conduction_band_eV": 0.55}]}, "structure": {"cell": {"a": 4.476, "c": 6.34}, "sites": [["In", "1a", 0, 0, 0], ["Al", "1c", 0.5, 0.5, 0.5], ["Sb", "2g", 0, 0.5, 0.2669]], "relaxed_in": "r²SCAN+rVV10", "starting_structure": "a calculated one from the Materials Project"}, "ground_state": {"method": "r²SCAN+rVV10", "program": "our DFT code", "energy_above_hull_meV_per_atom": 8, "magnetic_order": "none"}, "notes_on_the_results": {"notes": ["VASP then ran HSE06 on five of the defect's structures and on the perfect cell, with the atoms held. Those are the states that were stable in r²SCAN or might become so, and the hybrid hasn't tested any other charge. The valence-band top is the perfect cell's highest level, moved by r²SCAN's step from its k-point to the true top, and the gap of 1.3 eV is HSE06's by our DFT code. These values leave out spin–orbit coupling, which narrows the ground state's gap by 0.22 eV.", "As the Fermi level rises through the gap, the defect's charge goes from +2 to +1, then 0. (+2/+1) lies 0.34 eV above the valence-band top and 0.92 eV below the conduction-band bottom. (+1/0) lies 0.71 eV above the valence-band top and 0.55 eV below the conduction-band bottom. No negative state was found to be stable in the gap (though the crossing (0/−1) lies only 0.26 eV inside the conduction band).", "Counting from the valence-band top, the study from r²SCAN+rVV10's energies, in the same gap, has (+2/+1) at 0.21 eV; (+1/0) at 0.62 eV.", "At a charge of +2, it has 4 Sb at 2.86 Å, where Al had 4 Sb at 2.68 Å. At a charge of +1, with one unpaired electron and 81% of the atoms' spin on five Sb, it has 4 Sb at 2.90 Å, where Al had 4 Sb at 2.68 Å. At a charge of 0, it has 4 Sb at 2.94 Å, where Al had 4 Sb at 2.68 Å.", "The remaining notes are on the crystal's structure and ground state.", "The crystal lies 8 meV per atom above another structure of this formula, one from Alexandria in space group I-42d."]}, "run_times": {"this_property": ["Our DFT code, r²SCAN single point, 2 runs (4 atoms): 3 s (294 k-points) and 6 s (72 k-points) on 4 vCPUs.", "Our DFT code, r²SCAN single point with band energies, 3 runs (4 atoms): from 4 s (245 k-points, bands at 4 k-points) to 13 s (72 k-points, bands at 66 k-points) on 4 vCPUs (Intel Xeon), summing to 27 s.", "Our DFT code, HSE06 single point with band energies (4 atoms, 108 k-points, bands at 2 k-points): 17 s on 16 vCPUs (AMD EPYC).", "Our DFT code, r²SCAN DFPT Γ-point phonons, permittivity and Born charges with their ground state (4 atoms, 245 k-points, further k-points of its own for the field's response): 78 s on 4 vCPUs (Intel Xeon Platinum 8488C).", "pydefect, finite-size charge corrections, 20 runs: 2 to 3 s each on 4 vCPUs, summing to 41 s.", "Its runs, timed or not, include those on the perfect crystal, and the semilocal search for the defect's structures."]}}